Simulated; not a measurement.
{"material": "amorphous Sn₇₅In₁₆Zn₉ oxide", "nominal_atomic_percent": {"In": 5.65, "O": 64.66, "Sn": 26.5, "Zn": 3.18}, "how_its_cells_were_made": "The learned potential PET-MAD-S 1.6 cooled 6 melts of about 100 atoms (starting temperature 3300 to 3800 K) at 73 to 83 K/ps, with its pressure corrected to DFT's, to 45% of their starting temperature, and then to 300 K in a few ps. VASP, in r²SCAN+rVV10 without spin, then relaxed each glass's atoms and volume at 0 K. Springs kept the hot anions from pairing. So fast a quench leaves more disorder than a real glass has, and the composition may really crystallise or unmix.", "cells": 6, "density": {"method": "The volume that VASP's r²SCAN+rVV10 gave after the learned potential's quench.", "known_error": "It was 4% from the measured density (root mean square) in 45 oxide glasses and dense films.", "g_per_cm3": 6.57}, "thermal_conductivity": {"method": "Calculated by the harmonic theory of Allen and Feldman, in r²SCAN+rVV10 without spin, by our plane-wave PAW DFT code. That relaxed each cell's atoms again at its volume, to 0.003 eV/Å, and found its force constants by perturbation theory, at 500 eV and Γ. They were interpolated to 4×4×4 wavevectors, with the long-ranged forces of the Born charges. Those forces are left out in cell 1, where the filled and empty levels at that k-point, which may be a defect's, lie within 0.5 eV, and the levels there are smeared by 0.05 eV. A mode's diffusivity sums its couplings to the others by the heat flux, and we gave that sum's delta function a Gaussian's standard deviation of 1 to 1.1 meV, which is four spacings of the lower half of the modes. The modes have Bose–Einstein statistics, and the structure is frozen at every temperature. Anharmonicity, the long free paths of sound waves, any electrons' heat and a film's interfaces are left out.", "known_error": "It usually reads low, and it failed its check on films. For about 55 bulk oxide glasses at room temperature, it gave a median 0.8 of the measured value, and 0.65 to 1.1 for eight in ten. About a quarter of those were measured as diffusivities, which we multiplied by our own heat capacities. For 19 oxide and nitride films the median was 0.8 too, but that range was 0.5 to 1.6, and it predicted the changes between one laboratory's films no better than assuming none. In–Zn and In–Ga–Zn oxides read 0.45 to 0.75, and no oxide of Hf or Zr could be checked. Other temperatures are nearly unchecked, and the cold values can be much lower still, as Si₃N₄'s was at 100 K.", "numerical_tests": "In tests on three to fourteen oxide cells each, other k-points, a higher cutoff or HSE06 moved the value at 300 K by under 2%. Twice the atoms moved Al₂O₃'s by 2%, and SiO₂'s by −1 ± 8%. VASP's force constants, with our own sum, agreed within 3% in two cells.", "at_300_k_w_per_m_k": 0.818, "its_standard_error_over_the_cells": 0.02, "by_cell_at_300_k_w_per_m_k": {"1": 0.842, "2": 0.885, "3": 0.747, "4": 0.808, "5": 0.819, "6": 0.808}, "thermal_diffusivity_at_300_k_mm2_per_s": 0.33, "by_temperature_w_per_m_k": {"100 K": 0.44, "150 K": 0.59, "200 K": 0.694, "250 K": 0.767, "300 K": 0.818, "400 K": 0.881, "500 K": 0.916, "600 K": 0.936}}, "minimum_thermal_conductivity": {"method": "Cahill and Pohl's formula, for comparison, with the speeds of sound from Voigt's averages of VASP's r²SCAN+rVV10 elastic constants. For those a learned potential proposed how the ions follow a strain.", "known_error": "For about 75 oxides and nitrides, the value at 300 K was a median 1.0 times the measured one, and 0.7 to 1.6 for eight in ten. Such cells' Young's moduli average about a fifth under the measured ones, so the speeds are probably a tenth low.", "longitudinal_and_transverse_speeds_km_per_s": [5.23, 2.73], "at_300_k_w_per_m_k": 0.97, "at_high_temperature_w_per_m_k": 1.1}, "thermodynamics": {"method": "Our harmonic sums over the same r²SCAN+rVV10 modes of our DFT code, at constant volume.", "known_error": "They weren't checked against measurements. They leave out anharmonicity, expansion, the glass transition and the configurational entropy.", "heat_capacity_j_per_g_k": {"100 K": 0.16, "150 K": 0.238, "200 K": 0.298, "250 K": 0.344, "300 K": 0.377, "400 K": 0.419, "500 K": 0.443, "600 K": 0.458}, "vibrational_entropy_at_300_k_j_per_k_and_mole_of_atoms": 20.2, "zero_point_energy_mev_per_atom": 67.0}, "vibrations": {"method": "Our sums over the same harmonic r²SCAN+rVV10 modes and Allen–Feldman diffusivities of our DFT code, with the cells pooled. A participation ratio is 1 where all atoms share a mode's energy equally.", "known_error": "They weren't checked against measurements. In four cells of various glasses, VASP's wavenumbers agreed within about 5 cm⁻¹ (root mean square). So small a cell describes the lowest band poorly, and overstates a localised mode's participation ratio.", "columns": ["per cent of the modes", "their mean diffusivity in mm²/s", "per cent of the conductivity at 300 K", "their mean participation ratio at Γ", "per cent of the infrared intensity at Γ, by the Born charges of cells 2, 3, 4, 5 and 6"], "by_wavenumber_per_cm": {"0 to 50": [1.4, 0.956, 5.4, 0.14, 0.1], "50 to 100": [7.7, 0.493, 14.9, 0.26, 1.0], "100 to 150": [10.6, 0.435, 17.8, 0.31, 1.9], "150 to 200": [9.7, 0.412, 15.0, 0.37, 4.2], "200 to 250": [9.2, 0.341, 11.3, 0.4, 6.5], "250 to 300": [8.2, 0.254, 7.2, 0.4, 7.8], "300 to 350": [6.4, 0.216, 4.5, 0.33, 8.7], "350 to 400": [5.5, 0.202, 3.4, 0.26, 9.0], "400 to 450": [5.8, 0.239, 3.9, 0.26, 11.0], "450 to 500": [6.6, 0.269, 4.7, 0.28, 12.3], "500 to 550": [6.3, 0.268, 4.1, 0.27, 12.1], "550 to 600": [5.5, 0.248, 3.0, 0.26, 8.4], "600 to 650": [5.2, 0.22, 2.3, 0.22, 6.7], "650 to 700": [4.9, 0.186, 1.6, 0.19, 4.8], "700 to 750": [4.0, 0.132, 0.8, 0.14, 3.2], "750 to 800": [2.2, 0.043, 0.1, 0.05, 1.3], "800 to 850": [0.8, 0.027, 0.0, 0.03, 0.9], "850 to 900": [0.1, 0.009, 0.0, 0.01, 0.1]}}, "dielectric_response": {"method": "Perturbation theory in r²SCAN+rVV10 by our DFT code, on a shifted 2×2×2 mesh, with the ions' part from the harmonic modes at Γ. One soft mode can dominate that part in a cell, so these are medians over cells 2, 3, 4, 5 and 6.", "known_error": "These weren't themselves checked against measurements. In 356 oxide cells both constants were a median 2% above those of a method in VASP, whose static constant erred by about 25% against measured oxides. That one was 1.6 to 1.8 times too high for five of nine films with much La or Zr, and only 0.4 to 0.6 of the four highest measured constants, those of Nb₂O₅, SrTa₂O₆, LaLuO₃ and a bismuth borate.", "electronic_dielectric_constant": 4.35, "static_dielectric_constant": 14.0, "mean_born_charges_e": {"In": 3.41, "O": -2.09, "Sn": 4.09, "Zn": 2.24}}, "run_times": ["r²SCAN+rVV10 relaxation, perturbation theory and Allen–Feldman sums in our DFT code (102 atoms): 572 s on 16 vCPUs (AMD EPYC).", "r²SCAN+rVV10 relaxation, perturbation theory with a field and Allen–Feldman sums in our DFT code, 5 runs (96 to 102 atoms): 593 to 772 s each on 16 vCPUs (AMD EPYC)."]}